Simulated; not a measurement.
{"formula": "AgS2O6F2", "space_group": "P2_1/c", "property": "band gap", "method": {"name": "HSE06, without phonons or spin–orbit coupling", "program": "dft", "known_error": "We have no test on such magnets, and in our tests on 44 magnetic insulators of 3d metals HSE06 missed the measured gap by 0.7 eV on average."}, "notes": ["The least direct gap is taken within one spin.", "The remaining notes are on the crystal's structure and ground state.", "r²SCAN can choose the wrong magnetic order, or give one to a crystal that really has none."], "caution": "The crystal's structure or ground state is in some doubt; see the notes after the results.", "structure": {"cell": {"a": 10.24, "b": 7.819, "c": 8.965, "beta": 113.46}, "sites": [["Ag", "2a", 0, 0, 0], ["Ag", "2d", 0.5, 0, 0.5], ["S", "4e", 0.1467, 0.2193, 0.3306], ["S", "4e", 0.344, 0.7344, 0.2034], ["O", "4e", 0.0255, 0.2045, 0.174], ["O", "4e", 0.1465, 0.1186, 0.9108], ["O", "4e", 0.2101, 0.6906, 0.6798], ["O", "4e", 0.282, 0.1744, 0.3311], ["O", "4e", 0.3515, 0.6641, 0.0567], ["O", "4e", 0.4709, 0.6641, 0.7957], ["F", "4e", 0.114, 0.0833, 0.4392], ["F", "4e", 0.3585, 0.5747, 0.3134]], "relaxed_in": "r²SCAN", "starting_structure": "a calculated one from the Materials Project"}, "values": {"band_gap_eV": 1.99, "gap_type": "between opposite spins", "valence_top_at": "Γ", "conduction_bottom_at": "Γ", "least_direct_gap_eV": 2.29, "least_direct_gap_at": "Γ", "sizes_of_the_largest_moments_within_atomic_spheres_μB": {"Ag": 0.58}}, "ground_state": {"method": "r²SCAN", "program": "dft", "energy_above_hull_meV_per_atom": 0, "band_gap_eV": 0.66, "magnetic_order": "ferromagnetic", "kind_of_order_is_decided_in_this_method": false}, "notes_on_the_results": {"notes": ["The valence top is in the majority spin, and the conduction bottom in the other.", "The remaining notes are on the crystal's structure and ground state.", "The magnetic order is undecided, since the lowest states are too close to rank with confidence."]}, "run_times": {"this_property": ["HSE06 single point (44 atoms, 18 k-points, spin-polarised): 59 s on 32 vCPUs (AMD EPYC)."]}}